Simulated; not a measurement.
{"formula": "RbLiPbS2", "space_group": "C2/m", "property": "one free layer's structure and bands, and the energy to peel it off the crystal", "method": {"name": "r²SCAN+rVV10, with HSE06 for the gap that is marked so", "program": "dft", "known_error": "In our tests its exfoliation energies lay within the wide scatter of measurements for three crystals and 35% under the one measurement for a fourth, the gaps of 11 monolayers were on average a fifth narrower than tunnelling spectra give on a substrate (which itself narrows them), and the ionisation energies of three dichalcogenides were within 0.15 eV of the usual values on a substrate, so that with the narrow gaps their affinities came out 0.4 to 0.6 eV too large, while wide-gap BN's ionisation energy was 1.5 eV too small. Those tests were all without HSE06."}, "notes": ["X lies along the layer's a, and Y along its b.", "The layer's other figures leave out spin–orbit coupling.", "The layer was relaxed with about 14 Å of vacuum between its images, keeping its symmetry, and wasn't tested for distortions or unstable vibrations. Its cell is converged to about 0.3% by its stress, with any steps made between relaxations in fixed cells.", "The space group and the ground state are the bulk crystal's, as are the sizes of the errors in the later notes, though their warnings about the method hold for the layer too.", "The remaining notes are on the crystal's structure and ground state.", "The gap in r²SCAN+rVV10 is typically 20 to 30% too narrow, by our tests.", "With spin–orbit coupling a gap in r²SCAN+rVV10 is usually too narrow, so it needn't be nearer the real one than the gap without."], "caution": "Some of these results are doubtful; see the notes after them.", "values": {"exfoliation_energy_meV_per_Å2": 15.3, "exfoliation_energy_meV_per_atom": 58, "layer_band_gap_eV": 2.58, "layer_gap_is_direct": null, "layer_least_direct_gap_eV": 2.58, "layer_least_direct_gap_at": "Γ", "layer_band_gap_hse06_eV": 2.97, "layer_band_gap_with_spin_orbit_eV": 2.43, "layer_ionisation_energy_eV": 4.65, "layer_electron_affinity_eV": 2.07, "layer_magnetic_order": "none", "layer_thickness_between_outermost_nuclei_Å": 5.87, "layer_strain_when_freed_percent": {"least": -1.8, "greatest": 0.9}, "layer_spacing_in_the_crystal_Å": 7.44, "shortest_contact_between_layers_Å": 3.48}, "structure": {"free_layer": {"layer_group_in_its_standard_setting": "p2_1/m11", "cell": {"a": 4.129, "b": 9.091, "gamma": 90.0}, "columns": ["element", "x", "y", "height_Å"], "atoms": [["Rb", 0.25, 0.8125, -1.232], ["Rb", 0.75, 0.1875, 1.232], ["Li", 0.25, 0.4348, -0.787], ["Li", 0.75, 0.5652, 0.787], ["Pb", 0.75, 0.2847, -2.936], ["Pb", 0.25, 0.7153, 2.936], ["S", 0.75, 0.5342, -1.65], ["S", 0.25, 0.1739, -1.464], ["S", 0.75, 0.8261, 1.464], ["S", 0.25, 0.4658, 1.65]], "relaxed_in": "r²SCAN+rVV10"}, "bulk_crystal": {"cell": {"a": 14.896, "b": 4.204, "c": 9.006, "beta": 86.95}, "sites": [["Rb", "4i", 0.1754, 0, 0.1913], ["Li", "4i", 0.195, 0, 0.5703], ["Pb", "4i", 0.4504, 0, 0.266], ["S", "4i", 0.1486, 0, 0.8346], ["S", "4i", 0.3602, 0, 0.5239]], "relaxed_in": "r²SCAN+rVV10", "starting_structure": "a calculated one from the Alexandria database"}}, "ground_state": {"method": "r²SCAN+rVV10", "program": "dft", "energy_above_hull_meV_per_atom": 21, "magnetic_order": "none"}, "notes_on_the_results": {"notes": ["The layer's gap comes out indirect, with its valence top at a point 0.3 of the way from Γ to X and its conduction bottom at Γ, but by under 0.1 eV, too little for the method to settle.", "In HSE06, by the DFT code, at the same positions and without spin–orbit coupling, the layer's gap is 2.97 eV, direct or nearly so. The crystal's gap in HSE06 is 2.51 eV.", "In the DFT code's r²SCAN+rVV10, the layer's gap is 2.43 eV with spin–orbit coupling and 2.58 eV without.", "The shortest contact between the crystal's layers is Pb–S, which may be partly a chemical bond, unlike those in the van der Waals crystals of our tests."]}, "run_times": {"this_property": ["r²SCAN+rVV10 single point, 22 runs (10 atoms): from 8 s to 17 s (both of those: 72 k-points) on 4 vCPUs (AMD EPYC), summing to 4.8 min.", "r²SCAN+rVV10 relaxation in a fixed cell, 4 runs (10 atoms, 18 k-points, cell with vacuum): from 9 s (5 steps) to 19 s (6 steps) on 16 vCPUs (AMD EPYC), summing to 49 s.", "r²SCAN+rVV10 single point with band energies, 4 runs (10 atoms, cell with vacuum): from 6 s (12 k-points, bands at 20 k-points) to 26 s (12 k-points, bands at 50 k-points) on 16 vCPUs (AMD EPYC), summing to 57 s.", "HSE06 single point with band energies (10 atoms, 18 k-points, bands at 3 k-points): 20 s on 32 vCPUs (AMD EPYC).", "HSE06 single point with band energies (10 atoms, 48 k-points, bands at 4 k-points): 15 s on 16 vCPUs (AMD EPYC).", "r²SCAN+rVV10+SOC single point with band energies, 2 runs (10 atoms, 15 k-points, cell with vacuum): 16 s (bands at 14 k-points) and 16 s (with a search for the band edges over many further k-points) on 16 vCPUs (AMD EPYC).", "Together these used 71 vCPU-minutes."]}}